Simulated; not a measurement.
{"formula": "TaPd5", "space_group": "Cmmm", "property": "orbital make-up of the electronic states", "method": {"name": "r²SCAN, with Löwdin's projections of the states", "program": "our DFT code", "known_error": "In our tests on 61 crystals, our DFT code and VASP agreed within 0.05 eV on a centre and 1 point on a share nine times in ten, but another choice of orbitals often changes a share by 10 to 60% of itself, and typically moves a centre by 0.1 eV, or by 0.3 for an early metal's d and 0.7 for a metal's p."}, "notes": ["Our DFT code projects the states on free atoms' orbitals, made orthogonal by Löwdin's method, and our own script averages over energy, so counts and shares are approximate.", "A shell's centre is the mean energy of the middle 80% of its filled states, over all its element's atoms, and its marks are the means around their 10% and 90% points. Its count includes its share of the bonds, so a formally empty shell has one too.", "Energies are from the Fermi level, and states are counted down to −12 eV, or −17 for Ta 5d. A shell may have gaps between its marks, so its centre is a mean and needn't be a level. Weight in a distant band can pull a mark far out, and the centre too.", "Densities of states are of both spins, and are converged to about 5%, except beside narrow peaks and in dips. Those at the Fermi level are averaged over about 0.1 eV, so beside a steep edge they take in its tail.", "The rest of the states lies in shells that aren't named, such as most elements' outer s, or in no orbital, as between the atoms. Most metals' empty p shells aren't projected on, so their neighbours' counts and shares take in part of that weight.", "These states are calculated without spin–orbit coupling, which would split Ta 5d."], "values": {"filled_shells": {"Ta 5d": {"electrons_per_atom": 3.6, "centre_eV": -3.65, "lower_mark_eV": -5.6, "upper_mark_eV": -1.0}, "Pd 4d": {"electrons_per_atom": 9.3, "centre_eV": -3.25, "lower_mark_eV": -5.3, "upper_mark_eV": -1.2}}, "states_at_the_fermi_level_per_eV_per_atom": 0.47, "mean_states_per_eV_per_atom_in_ranges_from_the_fermi_level": {"−1.5 to 0 eV": 0.83, "−0.3 to 0 eV": 0.39, "0 to 0.3 eV": 0.58, "0 to 1.5 eV": 0.61}, "shares_at_the_fermi_level_percent": {"Pd 4d": 45, "Ta 5d": 28, "the rest": 27}, "states_at_the_fermi_level_per_eV_per_atom_of_its_element": {"Ta 5d": 0.79, "Pd 4d": 0.25}}, "structure": {"cell": {"a": 3.951, "b": 11.634, "c": 3.96}, "sites": [["Ta", "2a", 0, 0, 0], ["Pd", "2c", 0.5, 0, 0.5], ["Pd", "4i", 0, 0.3407, 0], ["Pd", "4j", 0, 0.1637, 0.5]], "relaxed_in": "r²SCAN", "starting_structure": "a calculated one from the Alexandria database"}, "ground_state": {"method": "r²SCAN", "program": "our DFT code", "energy_above_hull_meV_per_atom": 0, "magnetic_order": "none"}, "notes_on_the_results": {"notes": ["Within 1.5 eV of the Fermi level the density of states, per eV and atom and averaged over about 0.1 eV, is highest (1.46) at the lower end of that range. Within 1.5 eV of the Fermi level it is lowest (0.27) at +0.50 eV."]}, "run_times": {"this_property": ["Our DFT code, r²SCAN single point with density of states (6 atoms, 900 k-points, 5,508-point k-mesh for the density of states): 15 s on 16 vCPUs (AMD EPYC)."]}}